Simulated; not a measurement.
{"film": "amorphous In–Ga oxide (In:Ga = 1:5)", "defect": "one added H", "method": "Plane-wave PAW DFT in VASP 6.6.1, with the potentials In_d, Ga_d_GW, Zn, O and H, at 450 eV, in a periodic amorphous cell of about 72 metal atoms, made self-consistent at the one k-point (¼, ¼, ¼). Each run begins with a rough one in PBEsol, which in a charged cell gives a BRMIX warning, as it starts from neutral atoms. Every run is a single point at a structure that r²SCAN relaxed in our DFT code, in a cell that a learned potential had quenched. A defect's structure is a minimum from a search about one site. It needn't be the lowest there, nor its charge the stable one. The cell has one defect for about 100 O, and a uniform background cancels any charge. Its O are matched to the perfect film's by the least movement, which also names any vacant site, and a distance from the defect is from the nearest of that site and its H. r²SCAN and LAK are meta-GGAs, and HSE06 is a screened hybrid. A shift is a core electron's binding energy, as XPS sees it, less its element's mean in the perfect cell. An initial-state shift has no hole, and is that of the depth of r²SCAN's 1s level, for the metals too. A shift with the hole comes from the cost in total energy of taking an electron from one atom's O 1s, In 3d, Ga 2p or Zn 2p shell and out of the cell, while the valence electrons relax, without spin, and the atoms and the other core electrons are held. That cost less the 1s level's depth is set against its mean over eight O, or two atoms of that metal, drawn at random from the perfect cell, and the difference is added to the initial-state shift. A defect's cell is aligned with the perfect one on the levels of the half of the atoms that lie furthest from the defect. The atoms described are any hydroxyl's O, the nearest metal to any H on metal and, where electrons are trapped, the nearby metal or pair of metals whose spheres gain most s electrons in r²SCAN. Beside an H, those must also match the metals that hold the electrons in our DFT code. If that leaves no O or no metal, the most changed one is added, which is that within 4 Å whose 1s level the defect moves most, up or down. In, Ga and Zn count as bonded to O within 2.65, 2.35 and 2.5 Å, and to H within 2.45, 2.2 and 2.25, and H to O within 1.3.", "film's_making": "The film is modelled by 8 cubic, periodic and stoichiometric cells of 180 atoms, with no surface and no hydrogen of their own. A learned potential cooled each from a melt, at 10 K/ps from 1,900 to 700 K, at no pressure. r²SCAN relaxed the cells to zero pressure, though a cube keeps a shear stress of about 1 GPa, and aged them: it put a vacancy (neutral, and +2) or a proton at each O, or a hydride beside each metal atom, relaxed, undid that and relaxed again, and kept any form that was over 0.04 eV lower with no O–O or metal–metal bond. A wider search can still find lower ones. A sputtered or ALD film isn't made so, and its structure may differ.", "known_errors": "An initial-state shift can have the wrong sign beside a defect: in our first 450 or so defects, r²SCAN's hole added 0.4 to 1.0 eV at a hydroxyl, and took 0.3 to 1.0 eV from a metal with trapped electrons, 0.2 ± 0.1 from a hydride's metal and 0.1 ± 0.2 from an O beside a vacancy. Beside a charged defect that was alone, with no free carriers, the shifts would be roughly 0.2 eV higher for each positive charge and lower for each negative one, which can be 100% of them, and that isn't added. The few drawn atoms leave the zero of the shifts with a hole unsure by about 0.04 eV, or 8% of a shift of 0.5 eV. In five defects' cells, a cutoff of 600 eV or four k-points moved r²SCAN's shifts by at most 0.01 eV, or 2% of their mean size. Between gases, such shifts were within about 5% of those of PySCF with all electrons, though each metal had only two or three gases. No larger cell was tried, and no second code has repeated a film.", "lab_check": "Against hydroxyls' measured O 1s shifts in eight crystalline hydroxides and oxyhydroxides, r²SCAN's were 14% (0.16 eV) off on average, mostly too small, which passes our bar of 25%. LAK's and HSE06's were 12% off. In amorphous InGaZnO₄, ZnGa₂O₄ and ZnAl₂O₄, seven separations of O 1s from a metal's line, less the same in that metal's own oxide, were 92% (0.23 eV) off in r²SCAN, which misses that bar, though the sources themselves scatter by 0.1 to 0.3 eV. The shifts of metal–metal bonds in GaSe and InSe had the right sign and were 33% too small, but are too few for a test. No shift at a vacancy or a hydride was checked.", "series": "XPS shifts: added H atoms in amorphous In–Ga oxide (In:Ga = 1:5)", "cell": {"name": "cell 3, site 95", "atoms_with_no_defect": "In12 Ga60 O108", "side_Å": 13.06, "film's_density_g/cm³": 5.5}, "charge": "−1", "hydrogen_is": "H on metal", "atoms_within_4_Å_of_the_defect_or_described_below,_by_their_numbers_in_this_cell,_xyz_in_Å": "H 180: 0.00 0.00 0.00; Ga 55: -1.46 -0.19 -0.46; O 105: 2.08 -1.48 0.17; O 116: -2.31 -0.27 1.23; O 79: -0.19 2.11 -1.59; O 95: 1.06 -0.47 -2.39; O 86: -1.52 -1.44 -1.90; O 84: -1.17 2.23 1.48; Ga 30: 2.59 -0.64 -1.37; Ga 68: 0.84 -2.91 0.17; O 127: -0.91 -2.81 0.77; O 128: -2.63 0.86 -1.56; Ga 39: 0.23 1.04 -3.07; Ga 29: -1.72 -1.84 2.07; O 162: 1.89 2.75 0.40; In 3: 0.76 2.69 2.10; O 179: 0.95 0.89 3.24; Ga 22: 0.11 -2.11 -2.80; Ga 59: -2.53 1.24 2.34; O 100: 0.30 -3.44 -1.50; Ga 12: -2.01 2.55 -1.95; Ga 20: 0.85 3.60 -1.05", "about_this_form": ["This form came from a search for H on metal, which usually isn't the lowest at this charge: in r²SCAN a hydroxyl beside a metal–metal bond is often lower."], "atoms": [{"line": "O 1s of atom 116", "is": "the most changed O within 4 Å", "neighbours_(and_how_many_O_each_metal_has)": "Ga at 1.87 Å (4 O), Ga at 1.88 Å (5 O), Ga at 1.90 Å (3 O)", "from_the_defect_Å": 2.64, "in_the_perfect_film": "Ga at 1.81 Å (4 O), Ga at 1.90 Å (4 O), Ga at 1.94 Å (5 O)", "moved_from_there_Å": 0.24, "initial-state_shift_in_r²SCAN_eV": 0.02, "of_which_the_change_from_the_perfect_film_eV": -0.61, "shift_with_the_hole_eV": {"r²SCAN": 0.08, "LAK": 0.08, "HSE06": 0.09}}, {"line": "Ga 2p of atom 55", "is": "the nearest metal to an H on metal", "neighbours": "O at 1.90, 1.91 and 1.93 Å; H at 1.54 Å; nearest metal Ga at 2.86 Å", "from_the_defect_Å": 1.54, "in_the_perfect_film": "O at 1.81, 1.85, 1.87 and 1.93 Å; nearest metal Ga at 2.73 Å", "moved_from_there_Å": 1.06, "initial-state_shift_in_r²SCAN_eV": -0.13, "of_which_the_change_from_the_perfect_film_eV": -0.68, "shift_with_the_hole_eV": {"r²SCAN": -0.17, "LAK": -0.18, "HSE06": -0.21}}], "other_atoms_within_4_Å": {"columns": "the atom (and its neighbours), its distance from the defect in Å, its initial-state shift in r²SCAN, and the change in that from the perfect film, in eV", "rows": ["O 105 (Ga3) 2.56 0.45 -0.11", "O 79 (Ga3) 2.65 0.13 -0.19", "O 95 (Ga3) 2.66 0.59 -0.12", "O 86 (Ga3) 2.83 -0.43 -0.26", "O 84 (InGa2) 2.92 -0.10 0.14", "Ga 30 (4 O) 3.00 0.40 -0.08", "Ga 68 (4 O) 3.03 -0.08 -0.06", "O 127 (InGa2) 3.05 0.20 -0.05", "O 128 (Ga3) 3.18 0.09 -0.22", "Ga 39 (4 O) 3.25 0.46 0.08", "Ga 29 (4 O) 3.26 0.05 -0.10", "O 162 (InGa2) 3.36 0.21 -0.03", "In 3 (5 O) 3.49 0.49 -0.05", "O 179 (InGa2) 3.50 0.35 0.06", "Ga 22 (5 O) 3.50 -0.02 -0.12", "Ga 59 (5 O) 3.66 0.05 -0.11", "O 100 (InGa2) 3.77 0.04 -0.14", "Ga 12 (4 O) 3.79 -0.15 -0.02", "Ga 20 (5 O) 3.85 -0.02 -0.06"]}, "initial-state_shifts_in_r²SCAN_of_the_cell's_108_O": {"mean_change_from_the_perfect_film_of_the_11_within_4_Å_eV": -0.14, "greatest_eV": {"here": 0.75, "at_the_same_sites_in_the_perfect_film": 0.94}, "number_over_+0.8_eV": {"here": 0, "at_the_same_sites_in_the_perfect_film": 2}}, "rough_addition_to_the_shifts_beside_the_defect_if_it_were_alone,_with_no_background_or_free_carriers,_as_a_point_charge_in_the_film's_calculated_static_permittivity_eV": -0.22, "mean_seconds_for_one_hole_on_16_vCPUs,_with_the_last_two_starting_from_r²SCAN's_orbitals": {"the start in PBEsol": 310, "r²SCAN": 439, "LAK": 525, "HSE06": 3456}, "run_times": ["r²SCAN ground state, with core levels and field gradients, in VASP, 2 runs (180 to 181 atoms): 642 to 783 s each on 16 vCPUs (AMD EPYC, Intel Xeon).", "single points with a core hole in r²SCAN, then LAK, then HSE06, in VASP, 2 runs (181 atoms): 4,391 to 5,075 s each on 16 vCPUs (AMD EPYC).", "LAK ground state, with core levels and field gradients, in VASP (181 atoms): 1,109 s on 16 vCPUs (AMD EPYC).", "HSE06 ground state, with core levels and field gradients, in VASP (181 atoms): 4,741 s on 16 vCPUs (AMD EPYC)."]}